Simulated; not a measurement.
{"formula": "Y3ZnN", "space_group": "Pm-3m", "property": "relaxed structure and formation energy", "method": {"name": "r²SCAN", "program": "dft", "known_error": "On compounds other than oxides and halides in our tests, it missed measured formation enthalpies by 0.06 eV per atom and volumes by 1.6% on average. Its competing phases and elements may have used one too. Put on one zero, their energies agreed within 0.13 meV per atom in nine of ten, but about one magnetic run in fifty ended in another state."}, "notes": ["A learned potential took the relaxation's first steps, and DFT finished it. No distortion of lower symmetry was looked for, except any that an order of spins or orbitals brings, so the crystal may be unstable against one.", "The hull is built from a list of measured and predicted phases of these elements, in the same method. Most of those were relaxed by a learned potential and then loosely by DFT, which in a few left the potential's cell as it was.", "In our tests the cohesive energies of 22 transition metals missed by 0.4 eV per atom on average, and a compound carries its elements' errors in proportion.", "The states at the Fermi level are averaged over about 0.1 eV.", "The formation energy is relative to hcp Y (ferromagnetic in r²SCAN, unlike the real metal; the moments lower it by about 40 meV per atom), hcp Zn and N₂ molecules."], "structure": {"cell": {"a": 4.764}, "sites": [["Y", "3c", 0, 0.5, 0.5], ["Zn", "1a", 0, 0, 0], ["N", "1b", 0.5, 0.5, 0.5]], "relaxed_in": "r²SCAN", "before_relaxation": {"source": "a calculated one from the Alexandria database", "space_group": "Pm-3m", "cell": {"a": 4.785}, "sites": [["Y", "3c", 0, 0.5, 0.5], ["Zn", "1a", 0, 0, 0], ["N", "1b", 0.5, 0.5, 0.5]]}}, "values": {"formation_energy_eV_per_atom": -0.923, "energy_above_hull_meV_per_atom": 54, "cohesive_energy_eV_per_atom": 4.65, "band_gap_eV": 0.0, "states_at_fermi_level_per_eV_per_atom": 0.47, "unenhanced_sommerfeld_coefficient_mJ_per_K2_per_mol_of_atoms": 1.1, "density_g_per_cm3": 5.31, "volume_Å3_per_atom": 21.63, "magnetic_order": "none", "dimensions_of_bonding": 3, "is_polar": false, "nearest_neighbours_Å": {"Y–N": 2.38, "Y–Zn": 3.37}, "neighbours": {"Y": "2 N at 2.38 Å (180° apart), 8 Y at 3.37 Å and 4 Zn at 3.37 Å", "Zn": "12 Y at 3.37 Å [cuboctahedron]", "N": "6 Y at 2.38 Å [NY₆ octahedron]"}, "lowest_mixture_of_other_formulas": [{"formula": "Y2Zn", "space_group": "Pnma", "share_of_atoms": 0.6, "formation_energy_eV_per_atom": -0.273, "structure_is_from": "OQMD"}, {"formula": "YN", "space_group": "Fm-3m", "share_of_atoms": 0.4, "formation_energy_eV_per_atom": -1.959, "structure_is_from": "the Materials Project"}], "energy_above_that_mixture_meV_per_atom": 24}, "notes_on_the_results": {"notes": ["The crystal lies 54 meV per atom above another structure of this formula, one from Alexandria in space group Pnma. That structure has a formation energy of −0.977 eV per atom and 21.2 Å³ per atom, and is listed with 20 atoms in its primitive cell. On its own mesh of k-points, that structure's gap is zero in r²SCAN.", "No lower state came from starting with parallel spins. The first, coarse run had moments, which died in the relaxation."]}, "run_times": {"relaxation_and_ground_state": ["The learned potential PET-MAD, first guess at the structure, which DFT may not use (5 atoms): 12 s on 4 vCPUs (AMD EPYC).", "r²SCAN single point, 5 runs (5 atoms): from 6 s (500 k-points, light settings) to 10 s (500 k-points, spin-polarised, light settings) on 4 vCPUs (AMD EPYC), summing to 39 s.", "r²SCAN relaxation (5 atoms, 500 k-points, spin-polarised, 4 steps): 14 s on 4 vCPUs (AMD EPYC).", "r²SCAN single point with band energies (5 atoms, 500 k-points, bands at 85 k-points): 7 s on 4 vCPUs (AMD EPYC).", "Together these used 4.8 vCPU-minutes."]}}